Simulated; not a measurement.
{"pair": "H–Y", "atomic_numbers": [1, 39], "series": ["Short-range repulsion between H and another atom", "Short-range repulsion between Y and another atom"], "about": "The energy of two neutral atoms as they're pushed together, over that of the separate atoms in the same method. It sets how an ion scatters and slows in plasma etching, sputtering and implantation. Each value is that of the lowest electronic state found with the nuclei at rest. A real collision can be too fast to stay in that state, and can eject electrons, and in a solid the neighbours change the last few eV.", "method": "All-electron calculations in PySCF, spin-unrestricted, with scalar relativity (spin-free X2C), Gaussian nuclei, density fitting and no spin–orbit coupling. The basis is Dyall's uncontracted all-electron triple-zeta one, to which we added even-tempered diffuse functions, and d and f functions in its gaps. It has no counterpoise correction. Of the functionals, r²SCAN is the main one, and only ωB97M-V has a term for dispersion.", "search": "At each distance r²SCAN searched the spins and the numbers of filled σ, π, δ and φ orbitals, in the like double-zeta basis, with real orbitals and the symmetry C2v. It moved one electron at a time, tried the neighbouring distances' configurations and orbitals, and tried opposite spins on the two atoms. The other methods ranked up to twelve of its configurations within 2 eV of its lowest, in that basis. Its own lowest few and each of theirs were then run in the triple-zeta basis, where each method gives its lowest. They all start from r²SCAN's orbitals, so they can miss a state that it puts higher or lacks, as where Hartree–Fock would part the two spins further, or slide into another of the same symmetry. No solution's stability was tested, so one may be a saddle point, and too high. For each free atom, up to eight within 2 eV were run in every method. A d-block atom was also run from every high-spin filling of its s and d orbitals, and of their hybrids. Under about 100 eV, Hartree–Fock then made a like search of its own for the pair, and gives the lower of its two results. MP2 and CCSD(T) weren't run on that search's states.", "correlated_methods": "CCSD(T) is unrestricted MP2 in the triple-zeta basis, plus the difference between CCSD(T) and MP2 in the double-zeta one, without its highest empty orbitals. For the pair it's the lowest over the configurations that are lowest in r²SCAN, ωB97M-V or MP2. A run with an amplitude over 0.6 has broken down, and isn't counted, for the pair or for an atom. CCSD(T) also needs the same Hartree–Fock determinant in both bases. So under 100 eV it isn't given where a jump in the difference between their MP2 correlation energies suggests otherwise, as at about 0.2% of points. MP2 and CCSD(T) correlate the outer 30 of the 40 electrons, and are given only at distances where a gap still lies between those and the rest. In MP2 tests of four heavy pairs that freeze shallow shells, that raised the repulsion by up to 4% at 20 to 110 eV, and by up to 16% at a few eV.", "formulas": "ZBL, Kr–C and Molière aren't calculations of this pair. They're the general screened Coulomb formulas that simulators of sputtering and implantation use, with the last two on Firsov's screening length, as in SDTrimSP's manual (Mutzke et al., report IPP 2019-02).", "numerical_checks": "A sample of 89 pairs was searched again, about twice as widely. Atoms with open d shells are the hardest to search, and there is one such atom in 39 of those pairs, and two in 14. Of the sample's 1845 distances, the second search was over 0.05 eV lower at 5 (at worst by 0.08 eV, for Mg–La at 2.2 Å, or 4% of its energy of 2.11 eV), and the first at 4 (at worst by 0.12 eV, for Br–Zr at 2 Å, or 7.1% of its energy of -1.67 eV). At 24 test geometries of 12 pairs, a much finer grid, exact integrals on the same density, and dropping fewer nearly dependent functions each moved r²SCAN's repulsion by at most 0.004 eV, and at most 0.7%.", "lab_check": "This sort of pair hasn't been checked against measurements, which we have only for pairs of noble gases. Pairs of noble gases missed our check against 26 curves of 14 pairs, which were fitted to the scattering of fast beams between 1954 and 1974, and mostly come from one review (Leonas, Sov. Phys. Usp. 15, 266 (1973)). At the middles of those curves, from 0.4 to 78 eV, r²SCAN's closest approach is off by a mean 5.4% (the mark was 5%, the signed mean is +3.7% and the worst 13%), CCSD(T)'s by 5.4% and the ZBL formula's by 9.7%. In its changes between pairs, of a mean 0.61 Å, r²SCAN is off by 21% (the mark was a third), with the right sign in 219 of the 222 over 0.1 Å.", "free_atoms_in_r²SCAN": {"H": {"spin": 1, "highest_filled_level_eV": -8.03}, "Y": {"spin": 1, "highest_filled_level_eV": -3.2}}, "energies_eV": [{"distance_Å": 0.05, "r²SCAN": 7492.3, "LDA": 7492.9, "PBE0": 7492.6, "ωB97M-V": 7493.2, "Hartree–Fock": 7494.0, "MP2": 7493.3, "CCSD(T)": 7493.1, "ZBL": 7779.4, "Kr–C": 7794.8, "Molière": 7413.5}, {"distance_Å": 0.07, "r²SCAN": 4694.8, "LDA": 4695.0, "PBE0": 4695.0, "ωB97M-V": 4695.4, "Hartree–Fock": 4696.3, "MP2": 4695.6, "CCSD(T)": 4695.5, "ZBL": 4905.1, "Kr–C": 4893.0, "Molière": 4657.0}, {"distance_Å": 0.1, "r²SCAN": 2756.3, "LDA": 2756.1, "PBE0": 2756.4, "ωB97M-V": 2756.8, "Hartree–Fock": 2757.9, "MP2": 2757.0, "CCSD(T)": 2756.8, "ZBL": 2893.0, "Kr–C": 2864.8, "Molière": 2735.0}, {"distance_Å": 0.125, "r²SCAN": 1919.6, "LDA": 1919.2, "PBE0": 1919.7, "ωB97M-V": 1920.0, "Hartree–Fock": 1921.1, "MP2": 1920.0, "CCSD(T)": 1919.8, "ZBL": 2028.1, "Kr–C": 1998.3, "Molière": 1911.5}, {"distance_Å": 0.15, "r²SCAN": 1395.7, "LDA": 1395.4, "PBE0": 1395.8, "ωB97M-V": 1396.0, "Hartree–Fock": 1397.1, "MP2": 1396.0, "CCSD(T)": 1395.8, "ZBL": 1491.7, "Kr–C": 1465.0, "Molière": 1403.4}, {"distance_Å": 0.2, "r²SCAN": 807.9, "LDA": 807.8, "PBE0": 808.1, "ωB97M-V": 808.2, "Hartree–Fock": 809.3, "MP2": 808.2, "CCSD(T)": 808.0, "ZBL": 885.4, "Kr–C": 868.5, "Molière": 835.3}, {"distance_Å": 0.25, "r²SCAN": 516.0, "LDA": 515.7, "PBE0": 516.2, "ωB97M-V": 516.3, "Hartree–Fock": 517.4, "MP2": 516.2, "CCSD(T)": 516.1, "ZBL": 569.3, "Kr–C": 560.7, "Molière": 544.1}, {"distance_Å": 0.3, "r²SCAN": 355.5, "LDA": 355.0, "PBE0": 355.7, "ωB97M-V": 355.8, "Hartree–Fock": 357.2, "MP2": 355.8, "CCSD(T)": 355.7, "ZBL": 385.9, "Kr–C": 382.6, "Molière": 377.1}, {"distance_Å": 0.35, "r²SCAN": 257.8, "LDA": 256.9, "PBE0": 257.8, "ωB97M-V": 257.9, "Hartree–Fock": 259.5, "MP2": 257.9, "CCSD(T)": 257.9, "ZBL": 271.8, "Kr–C": 271.4, "Molière": 273.4}, {"distance_Å": 0.4, "r²SCAN": 192.1, "LDA": 191.2, "PBE0": 192.1, "ωB97M-V": 192.3, "Hartree–Fock": 194.0, "MP2": 192.3, "CCSD(T)": 192.3, "ZBL": 197.2, "Kr–C": 198.1, "Molière": 205.0}, {"distance_Å": 0.45, "r²SCAN": 145.2, "LDA": 144.4, "PBE0": 145.2, "ωB97M-V": 145.2, "Hartree–Fock": 147.0, "MP2": 145.2, "CCSD(T)": 145.1, "ZBL": 146.6, "Kr–C": 148.0, "Molière": 157.7}, {"distance_Å": 0.5, "r²SCAN": 110.7, "LDA": 109.8, "PBE0": 110.5, "ωB97M-V": 110.4, "Hartree–Fock": 112.1, "MP2": 110.5, "CCSD(T)": 110.3, "ZBL": 111.2, "Kr–C": 112.6, "Molière": 123.7}, {"distance_Å": 0.6, "r²SCAN": 65.32, "LDA": 64.5, "PBE0": 65.1, "ωB97M-V": 64.88, "Hartree–Fock": 66.39, "MP2": 65.02, "CCSD(T)": 64.89, "ZBL": 67.07, "Kr–C": 68.09, "Molière": 79.36}, {"distance_Å": 0.7, "r²SCAN": 39.49, "LDA": 38.76, "PBE0": 39.27, "ωB97M-V": 39.06, "Hartree–Fock": 40.46, "MP2": 39.21, "CCSD(T)": 39.09, "ZBL": 42.53, "Kr–C": 43.14, "Molière": 52.96}, {"distance_Å": 0.8, "r²SCAN": 24.39, "LDA": 23.69, "PBE0": 24.17, "ωB97M-V": 23.99, "Hartree–Fock": 25.32, "MP2": 24.13, "CCSD(T)": 24.03, "ZBL": 28.01, "Kr–C": 28.34, "Molière": 36.27}, {"distance_Å": 0.9, "r²SCAN": 15.18, "LDA": 14.49, "PBE0": 14.97, "ωB97M-V": 14.82, "Hartree–Fock": 16.12, "MP2": 14.95, "CCSD(T)": 14.86, "ZBL": 18.99, "Kr–C": 19.16, "Molière": 25.3}, {"distance_Å": 1.0, "r²SCAN": 9.296, "LDA": 8.6, "PBE0": 9.093, "ωB97M-V": 8.97, "Hartree–Fock": 10.25, "MP2": 9.076, "CCSD(T)": 9.006, "ZBL": 13.18, "Kr–C": 13.27, "Molière": 17.9}, {"distance_Å": 1.1, "r²SCAN": 5.366, "LDA": 4.675, "PBE0": 5.171, "ωB97M-V": 5.061, "Hartree–Fock": 6.315, "MP2": 5.154, "CCSD(T)": 5.093, "ZBL": 9.325, "Kr–C": 9.361, "Molière": 12.79}, {"distance_Å": 1.2, "r²SCAN": 2.654, "LDA": 1.982, "PBE0": 2.472, "ωB97M-V": 2.364, "Hartree–Fock": 3.576, "MP2": 2.45, "CCSD(T)": 2.388, "ZBL": 6.702, "Kr–C": 6.708, "Molière": 9.224}, {"distance_Å": 1.3, "r²SCAN": 0.758, "LDA": 0.111, "PBE0": 0.591, "ωB97M-V": 0.476, "Hartree–Fock": 1.632, "MP2": 0.559, "CCSD(T)": 0.488, "ZBL": 4.884, "Kr–C": 4.867, "Molière": 6.699}, {"distance_Å": 1.4, "r²SCAN": -0.562, "LDA": -1.181, "PBE0": -0.715, "ωB97M-V": -0.84, "Hartree–Fock": 0.249, "MP2": -0.761, "CCSD(T)": -0.845, "ZBL": 3.603, "Kr–C": 3.568, "Molière": 4.894}, {"distance_Å": 1.5, "r²SCAN": -1.46, "LDA": -2.056, "PBE0": -1.604, "ωB97M-V": -1.74, "Hartree–Fock": -0.718, "MP2": -1.663, "CCSD(T)": -1.764, "ZBL": 2.687, "Kr–C": 2.639, "Molière": 3.594}], "closest_approach": {"about": "The turning point of a head-on collision with that energy in the centre-of-mass frame, by interpolating each method's energies.", "values": [{"energy_eV": 1, "distance_Å": {"r²SCAN": 1.285, "LDA": 1.248, "PBE0": 1.275, "ωB97M-V": 1.268, "Hartree–Fock": 1.342, "MP2": 1.273, "CCSD(T)": 1.269, "ZBL": 1.865, "Kr–C": 1.836, "Molière": 1.929}, "formulas'_errors_in_%_of_r²SCAN's_distance": {"ZBL": 45.1, "Kr–C": 42.9, "Molière": 50.1}, "of_the_methods_but_Hartree–Fock": {"spread_in_%_of_r²SCAN's_distance": 2.9, "against_ZBL": "all stop the atoms closer together"}}, {"energy_eV": 3, "distance_Å": {"r²SCAN": 1.185, "LDA": 1.158, "PBE0": 1.177, "ωB97M-V": 1.173, "Hartree–Fock": 1.226, "MP2": 1.177, "CCSD(T)": 1.174, "ZBL": 1.462, "Kr–C": 1.457, "Molière": 1.559}, "formulas'_errors_in_%_of_r²SCAN's_distance": {"ZBL": 23.4, "Kr–C": 23.0, "Molière": 31.6}, "of_the_methods_but_Hartree–Fock": {"spread_in_%_of_r²SCAN's_distance": 2.3, "against_ZBL": "all stop the atoms closer together"}}, {"energy_eV": 10, "distance_Å": {"r²SCAN": 0.986, "LDA": 0.972, "PBE0": 0.982, "ωB97M-V": 0.979, "Hartree–Fock": 1.005, "MP2": 0.981, "CCSD(T)": 0.98, "ZBL": 1.079, "Kr–C": 1.081, "Molière": 1.175}, "formulas'_errors_in_%_of_r²SCAN's_distance": {"ZBL": 9.5, "Kr–C": 9.6, "Molière": 19.2}, "of_the_methods_but_Hartree–Fock": {"spread_in_%_of_r²SCAN's_distance": 1.4, "against_ZBL": "all stop the atoms closer together"}}, {"energy_eV": 30, "distance_Å": {"r²SCAN": 0.757, "LDA": 0.752, "PBE0": 0.755, "ωB97M-V": 0.754, "Hartree–Fock": 0.763, "MP2": 0.755, "CCSD(T)": 0.754, "ZBL": 0.783, "Kr–C": 0.786, "Molière": 0.852}, "formulas'_errors_in_%_of_r²SCAN's_distance": {"ZBL": 3.5, "Kr–C": 3.9, "Molière": 12.6}, "of_the_methods_but_Hartree–Fock": {"spread_in_%_of_r²SCAN's_distance": 0.6, "against_ZBL": "all stop the atoms closer together"}}, {"energy_eV": 100, "distance_Å": {"r²SCAN": 0.519, "LDA": 0.517, "PBE0": 0.518, "ωB97M-V": 0.518, "Hartree–Fock": 0.521, "MP2": 0.518, "CCSD(T)": 0.518, "ZBL": 0.52, "Kr–C": 0.523, "Molière": 0.547}, "formulas'_errors_in_%_of_r²SCAN's_distance": {"ZBL": 0.2, "Kr–C": 0.7, "Molière": 5.3}, "of_the_methods_but_Hartree–Fock": {"spread_in_%_of_r²SCAN's_distance": 0.3, "against_ZBL": "all stop the atoms closer together"}}, {"energy_eV": 300, "distance_Å": {"r²SCAN": 0.3257, "LDA": 0.3253, "PBE0": 0.3257, "ωB97M-V": 0.3258, "Hartree–Fock": 0.3266, "MP2": 0.3258, "CCSD(T)": 0.3258, "ZBL": 0.3354, "Kr–C": 0.3349, "Molière": 0.335}, "formulas'_errors_in_%_of_r²SCAN's_distance": {"ZBL": 3.0, "Kr–C": 2.8, "Molière": 2.8}, "of_the_methods_but_Hartree–Fock": {"spread_in_%_of_r²SCAN's_distance": 0.2, "against_ZBL": "all stop the atoms closer together"}}, {"energy_eV": 1000, "distance_Å": {"r²SCAN": 0.1792, "LDA": 0.1792, "PBE0": 0.1792, "ωB97M-V": 0.1792, "Hartree–Fock": 0.1793, "MP2": 0.1792, "CCSD(T)": 0.1792, "ZBL": 0.1875, "Kr–C": 0.1855, "Molière": 0.1814}, "formulas'_errors_in_%_of_r²SCAN's_distance": {"ZBL": 4.6, "Kr–C": 3.5, "Molière": 1.3}, "of_the_methods_but_Hartree–Fock": {"spread_in_%_of_r²SCAN's_distance": 0.0, "against_ZBL": "all stop the atoms closer together"}}, {"energy_eV": 3000, "distance_Å": {"r²SCAN": 0.0947, "LDA": 0.0947, "PBE0": 0.0947, "ωB97M-V": 0.0947, "Hartree–Fock": 0.0947, "MP2": 0.0947, "CCSD(T)": 0.0947, "ZBL": 0.0977, "Kr–C": 0.0971, "Molière": 0.0942}, "formulas'_errors_in_%_of_r²SCAN's_distance": {"ZBL": 3.2, "Kr–C": 2.6, "Molière": -0.5}, "of_the_methods_but_Hartree–Fock": {"spread_in_%_of_r²SCAN's_distance": 0.0, "against_ZBL": "all stop the atoms closer together"}}]}, "momentum_transfer_cross_section": {"about": "The classical scattering integral of 1 − cos θ over the impact area, at that energy in the centre-of-mass frame, by our own quadrature. A calculated curve counts only where it's positive, so the pair's attraction is left out. The nuclear stopping is the energy that the moving atom loses to one at rest, integrated over the impact area, and so is that area times half its loss in a head-on collision. It's for the elements' mean masses, and leaves out electronic stopping.", "values": [{"energy_eV": 100, "area_Å²": {"r²SCAN": 1.11, "LDA": 1.11, "PBE0": 1.11, "ωB97M-V": 1.11, "Hartree–Fock": 1.12, "MP2": 1.11, "CCSD(T)": 1.11, "ZBL": 1.13, "Kr–C": 1.14, "Molière": 1.3}, "formulas'_errors_in_%_of_r²SCAN's_area": {"ZBL": 1.2, "Kr–C": 2.2, "Molière": 16.3}, "nuclear_stopping": {"H on Y": {"energy_in_the_laboratory_eV": 101, "eV_Å²": {"r²SCAN": 2.5, "ZBL": 2.53}}, "Y on H": {"energy_in_the_laboratory_eV": 8920, "eV_Å²": {"r²SCAN": 220.0, "ZBL": 223.0}}}}, {"energy_eV": 300, "area_Å²": {"r²SCAN": 0.492, "LDA": 0.49, "PBE0": 0.492, "ωB97M-V": 0.492, "Hartree–Fock": 0.496, "MP2": 0.492, "CCSD(T)": 0.492, "ZBL": 0.5, "Kr–C": 0.502, "Molière": 0.526}, "formulas'_errors_in_%_of_r²SCAN's_area": {"ZBL": 1.5, "Kr–C": 2.0, "Molière": 6.9}, "nuclear_stopping": {"H on Y": {"energy_in_the_laboratory_eV": 303, "eV_Å²": {"r²SCAN": 3.31, "ZBL": 3.36}}, "Y on H": {"energy_in_the_laboratory_eV": 26760, "eV_Å²": {"r²SCAN": 292.0, "ZBL": 296.0}}}}, {"energy_eV": 1000, "area_Å²": {"r²SCAN": 0.161, "LDA": 0.161, "PBE0": 0.161, "ωB97M-V": 0.161, "Hartree–Fock": 0.161, "MP2": 0.161, "CCSD(T)": 0.161, "ZBL": 0.174, "Kr–C": 0.172, "Molière": 0.168}, "formulas'_errors_in_%_of_r²SCAN's_area": {"ZBL": 8.2, "Kr–C": 6.8, "Molière": 4.5}, "nuclear_stopping": {"H on Y": {"energy_in_the_laboratory_eV": 1011, "eV_Å²": {"r²SCAN": 3.6, "ZBL": 3.9}}, "Y on H": {"energy_in_the_laboratory_eV": 89200, "eV_Å²": {"r²SCAN": 318.0, "ZBL": 344.0}}}}, {"energy_eV": 3000, "area_Å²": {"r²SCAN": 0.0506, "LDA": 0.0506, "PBE0": 0.0506, "ωB97M-V": 0.0506, "Hartree–Fock": 0.0507, "MP2": 0.0506, "CCSD(T)": 0.0506, "ZBL": 0.0544, "Kr–C": 0.0535, "Molière": 0.051}, "formulas'_errors_in_%_of_r²SCAN's_area": {"ZBL": 7.5, "Kr–C": 5.6, "Molière": 0.7}, "nuclear_stopping": {"H on Y": {"energy_in_the_laboratory_eV": 3034, "eV_Å²": {"r²SCAN": 3.41, "ZBL": 3.66}}, "Y on H": {"energy_in_the_laboratory_eV": 267601, "eV_Å²": {"r²SCAN": 300.0, "ZBL": 323.0}}}}]}, "electronic_states": {"about": "In r²SCAN. The screening is the energy as a share of the bare nuclei's repulsion. The spin is the excess of electrons with one spin over those with the other, or 2S. Where S² is well over S(S + 1), the determinant mixes several spin states, and its spin needn't be the true ground state's. Other methods' spins are given where their lowest configuration's differs. A dipole is positive if the second atom's end is. The next configuration's energy is over the lowest's, and is given only where one that was run lies within 1 eV. It has to differ in its numbers of σ, π, δ or φ electrons, or of doubly filled orbitals.", "values": [{"distance_Å": 0.05, "screening": 0.667, "electrons": "18 σ, 17 π, 5 δ", "spin": 4, "S²": 6.0, "highest_filled_level_eV": -3.26, "dipole_D": 0.24, "spin_in_other_methods": {"ωB97M-V": 2, "MP2": 2, "CCSD(T)": 2}, "next_configuration_eV": 0.08, "starts_tried": 26}, {"distance_Å": 0.07, "screening": 0.585, "electrons": "18 σ, 17 π, 5 δ", "spin": 4, "S²": 6.0, "highest_filled_level_eV": -3.25, "dipole_D": 0.12, "spin_in_other_methods": {"ωB97M-V": 2, "MP2": 2, "CCSD(T)": 2}, "next_configuration_eV": 0.2, "starts_tried": 22}, {"distance_Å": 0.1, "screening": 0.491, "electrons": "18 σ, 17 π, 5 δ", "spin": 4, "S²": 6.0, "highest_filled_level_eV": -3.22, "dipole_D": -0.08, "spin_in_other_methods": {"LDA": 2, "ωB97M-V": 2, "MP2": 2, "CCSD(T)": 2}, "next_configuration_eV": 0.41, "starts_tried": 22}, {"distance_Å": 0.125, "screening": 0.427, "electrons": "18 σ, 17 π, 5 δ", "spin": 4, "S²": 6.0, "highest_filled_level_eV": -3.18, "dipole_D": -0.19, "spin_in_other_methods": {"LDA": 2, "PBE0": 2, "ωB97M-V": 2, "MP2": 2, "CCSD(T)": 2}, "next_configuration_eV": 0.38, "starts_tried": 22}, {"distance_Å": 0.15, "screening": 0.373, "electrons": "18 σ, 17 π, 5 δ", "spin": 4, "S²": 6.0, "highest_filled_level_eV": -3.16, "dipole_D": -0.24, "spin_in_other_methods": {"LDA": 2, "PBE0": 2, "ωB97M-V": 2, "MP2": 2, "CCSD(T)": 2}, "next_configuration_eV": 0.17, "starts_tried": 24}, {"distance_Å": 0.2, "screening": 0.288, "electrons": "18 σ, 17 π, 5 δ", "spin": 4, "S²": 6.0, "highest_filled_level_eV": -3.15, "dipole_D": -0.22, "spin_in_other_methods": {"LDA": 2, "PBE0": 2, "ωB97M-V": 2, "MP2": 2, "CCSD(T)": 2}, "next_configuration_eV": 0.17, "starts_tried": 25}, {"distance_Å": 0.25, "screening": 0.23, "electrons": "18 σ, 17 π, 5 δ", "spin": 4, "S²": 6.0, "highest_filled_level_eV": -3.14, "dipole_D": -0.16, "spin_in_other_methods": {"LDA": 2, "PBE0": 2, "ωB97M-V": 2, "MP2": 2, "CCSD(T)": 2}, "next_configuration_eV": 0.28, "starts_tried": 26}, {"distance_Å": 0.3, "screening": 0.19, "electrons": "18 σ, 17 π, 5 δ", "spin": 4, "S²": 6.0, "highest_filled_level_eV": -3.1, "dipole_D": -0.11, "spin_in_other_methods": {"LDA": 2, "PBE0": 2, "ωB97M-V": 2, "Hartree–Fock": 2, "MP2": 2, "CCSD(T)": 2}, "next_configuration_eV": 0.12, "starts_tried": 25}, {"distance_Å": 0.35, "screening": 0.161, "electrons": "19 σ, 17 π, 4 δ", "spin": 2, "S²": 2.41, "highest_filled_level_eV": -3.76, "dipole_D": 0.29, "next_configuration_eV": 0.06, "starts_tried": 24}, {"distance_Å": 0.4, "screening": 0.137, "electrons": "19 σ, 17 π, 4 δ", "spin": 2, "S²": 2.21, "highest_filled_level_eV": -3.69, "dipole_D": 0.43, "next_configuration_eV": 0.35, "starts_tried": 25}, {"distance_Å": 0.45, "screening": 0.116, "electrons": "19 σ, 17 π, 4 δ", "spin": 2, "S²": 2.06, "highest_filled_level_eV": -3.51, "dipole_D": 0.51, "spin_in_other_methods": {"ωB97M-V": 0, "Hartree–Fock": 0, "MP2": 0, "CCSD(T)": 0}, "next_configuration_eV": 0.33, "starts_tried": 19}, {"distance_Å": 0.5, "screening": 0.0985, "electrons": "19 σ, 17 π, 4 δ", "spin": 2, "S²": 2.02, "highest_filled_level_eV": -3.29, "dipole_D": 0.55, "spin_in_other_methods": {"LDA": 0, "PBE0": 0, "ωB97M-V": 0, "Hartree–Fock": 0, "MP2": 0, "CCSD(T)": 0}, "next_configuration_eV": 0.1, "starts_tried": 17}, {"distance_Å": 0.6, "screening": 0.0698, "electrons": "20 σ, 16 π, 4 δ", "spin": 0, "S²": 0.0, "highest_filled_level_eV": -3.97, "dipole_D": 0.63, "next_configuration_eV": 0.28, "starts_tried": 15}, {"distance_Å": 0.7, "screening": 0.0492, "electrons": "20 σ, 16 π, 4 δ", "spin": 0, "S²": 0.0, "highest_filled_level_eV": -4.06, "dipole_D": 0.89, "next_configuration_eV": 0.62, "starts_tried": 13}, {"distance_Å": 0.8, "screening": 0.0347, "electrons": "20 σ, 16 π, 4 δ", "spin": 0, "S²": 0.0, "highest_filled_level_eV": -4.07, "dipole_D": 1.08, "next_configuration_eV": 0.83, "starts_tried": 13}, {"distance_Å": 0.9, "screening": 0.0243, "electrons": "20 σ, 16 π, 4 δ", "spin": 0, "S²": 0.0, "highest_filled_level_eV": -4.01, "dipole_D": 1.16, "next_configuration_eV": 0.85, "starts_tried": 13}, {"distance_Å": 1.0, "screening": 0.0166, "electrons": "20 σ, 16 π, 4 δ", "spin": 0, "S²": 0.0, "highest_filled_level_eV": -3.92, "dipole_D": 1.13, "next_configuration_eV": 0.79, "starts_tried": 12}, {"distance_Å": 1.1, "screening": 0.0105, "electrons": "20 σ, 16 π, 4 δ", "spin": 0, "S²": 0.0, "highest_filled_level_eV": -3.84, "dipole_D": 1.03, "next_configuration_eV": 0.68, "starts_tried": 12}, {"distance_Å": 1.2, "screening": 0.00567, "electrons": "20 σ, 16 π, 4 δ", "spin": 0, "S²": 0.0, "highest_filled_level_eV": -3.8, "dipole_D": 0.92, "next_configuration_eV": 0.58, "starts_tried": 12}, {"distance_Å": 1.3, "screening": 0.00175, "electrons": "20 σ, 16 π, 4 δ", "spin": 0, "S²": 0.0, "highest_filled_level_eV": -3.78, "dipole_D": 0.87, "next_configuration_eV": 0.48, "starts_tried": 12}, {"distance_Å": 1.4, "screening": -0.0014, "electrons": "20 σ, 16 π, 4 δ", "spin": 0, "S²": 0.0, "highest_filled_level_eV": -3.78, "dipole_D": 0.88, "next_configuration_eV": 0.4, "starts_tried": 12}, {"distance_Å": 1.5, "screening": -0.0039, "electrons": "20 σ, 16 π, 4 δ", "spin": 0, "S²": 0.0, "highest_filled_level_eV": -3.8, "dipole_D": 0.95, "next_configuration_eV": 0.32, "starts_tried": 14}]}, "convergence_with_the_basis": [{"distance_Å": 0.1, "r²SCAN_eV": {"double_zeta": 2757.7, "triple_zeta": 2756.3, "quadruple_zeta": 2756.1}, "triple_over_quadruple_in_%": 0.0}, {"distance_Å": 0.35, "r²SCAN_eV": {"double_zeta": 258.0, "triple_zeta": 257.8, "quadruple_zeta": 257.6}, "triple_over_quadruple_in_%": 0.1}, {"distance_Å": 0.8, "r²SCAN_eV": {"double_zeta": 24.45, "triple_zeta": 24.39, "quadruple_zeta": 24.34}, "triple_over_quadruple_in_%": 0.2}, {"distance_Å": 1.2, "r²SCAN_eV": {"double_zeta": 2.675, "triple_zeta": 2.654, "quadruple_zeta": 2.655}, "triple_over_quadruple_in_%": 0.0}], "against_VASP": {"about": "How close VASP's PAW files can come. These are other runs than those above: r²SCAN without spin and with Fermi smearing of 0.3 eV, for the pair and its atoms, so that both codes treat spin and occupations alike. The values are free energies. VASP had its PBE-made files, a cubic box of 11 Å and the stated cutoff. Its error is against PySCF with all electrons, and includes those of its frozen cores, its overlapping spheres, its cutoff and its box, and that of PySCF's basis. The box's reached 3.5% in tests with Cs, at 3 eV. VASP's error is given as a percentage only where the all-electron repulsion is over 3 eV. A null is a run that didn't converge or finish, as VASP's may not where its spheres overlap far.", "values": [{"distance_Å": 0.4, "all_electrons_eV": 191.5, "VASP_eV": {"H and Y_sv at 400 eV": 152.5, "H_h_GW and Y_sv_GW at 900 eV": 178.7}, "error_in_%": {"H and Y_sv at 400 eV": -20.3, "H_h_GW and Y_sv_GW at 900 eV": -6.6}}, {"distance_Å": 0.45, "all_electrons_eV": 144.4, "VASP_eV": {"H and Y_sv at 400 eV": 119.9, "H_h_GW and Y_sv_GW at 900 eV": 138.0}, "error_in_%": {"H and Y_sv at 400 eV": -17.0, "H_h_GW and Y_sv_GW at 900 eV": -4.5}}, {"distance_Å": 0.5, "all_electrons_eV": 109.7, "VASP_eV": {"H and Y_sv at 400 eV": 95.97, "H_h_GW and Y_sv_GW at 900 eV": 106.8}, "error_in_%": {"H and Y_sv at 400 eV": -12.5, "H_h_GW and Y_sv_GW at 900 eV": -2.7}}, {"distance_Å": 0.6, "all_electrons_eV": 64.38, "VASP_eV": {"H and Y_sv at 400 eV": 63.66, "H_h_GW and Y_sv_GW at 900 eV": 64.08}, "error_in_%": {"H and Y_sv at 400 eV": -1.1, "H_h_GW and Y_sv_GW at 900 eV": -0.5}}, {"distance_Å": 0.7, "all_electrons_eV": 38.6, "VASP_eV": {"H and Y_sv at 400 eV": 42.34, "H_h_GW and Y_sv_GW at 900 eV": 38.68}, "error_in_%": {"H and Y_sv at 400 eV": 9.7, "H_h_GW and Y_sv_GW at 900 eV": 0.2}}, {"distance_Å": 0.8, "all_electrons_eV": 23.52, "VASP_eV": {"H and Y_sv at 400 eV": 27.36, "H_h_GW and Y_sv_GW at 900 eV": 23.55}, "error_in_%": {"H and Y_sv at 400 eV": 16.3, "H_h_GW and Y_sv_GW at 900 eV": 0.1}}, {"distance_Å": 0.9, "all_electrons_eV": 14.32, "VASP_eV": {"H and Y_sv at 400 eV": 16.96, "H_h_GW and Y_sv_GW at 900 eV": 14.3}, "error_in_%": {"H and Y_sv at 400 eV": 18.4, "H_h_GW and Y_sv_GW at 900 eV": -0.1}}, {"distance_Å": 1.0, "all_electrons_eV": 8.426, "VASP_eV": {"H and Y_sv at 400 eV": 9.882, "H_h_GW and Y_sv_GW at 900 eV": 8.409}, "error_in_%": {"H and Y_sv at 400 eV": 17.3, "H_h_GW and Y_sv_GW at 900 eV": -0.2}}, {"distance_Å": 1.1, "all_electrons_eV": 4.485, "VASP_eV": {"H and Y_sv at 400 eV": 5.143, "H_h_GW and Y_sv_GW at 900 eV": 4.47}, "error_in_%": {"H and Y_sv at 400 eV": 14.7, "H_h_GW and Y_sv_GW at 900 eV": -0.3}}, {"distance_Å": 1.2, "all_electrons_eV": 1.762, "VASP_eV": {"H and Y_sv at 400 eV": 2.002, "H_h_GW and Y_sv_GW at 900 eV": 1.747}}, {"distance_Å": 1.3, "all_electrons_eV": -0.147, "VASP_eV": {"H and Y_sv at 400 eV": -0.076, "H_h_GW and Y_sv_GW at 900 eV": -0.159}}, {"distance_Å": 1.4, "all_electrons_eV": -1.481, "VASP_eV": {"H and Y_sv at 400 eV": -1.461, "H_h_GW and Y_sv_GW at 900 eV": -1.488}}, {"distance_Å": 1.5, "all_electrons_eV": -2.394, "VASP_eV": {"H and Y_sv at 400 eV": -2.385, "H_h_GW and Y_sv_GW at 900 eV": -2.397}}]}, "run_times": ["a free atom's levels in PySCF, in r²SCAN and then Hartree–Fock, to choose its frozen core, 2 runs (1 atoms): 2 to 4 s each on 16 vCPUs (AMD EPYC).", "all-electron runs of a free atom in PySCF: a search of its configurations in r²SCAN, and then LDA, PBE0, ωB97M-V, Hartree–Fock, MP2 and CCSD(T), 2 runs (1 atoms): 9 to 431 s each on 16 vCPUs (AMD EPYC).", "all-electron runs of the pair at each distance in PySCF: a search of its configurations in r²SCAN, and then LDA, PBE0, ωB97M-V, Hartree–Fock, MP2 and CCSD(T) (2 atoms): 2,491 s on 16 vCPUs (AMD EPYC).", "a search of the pair's configurations, in all-electron Hartree–Fock in PySCF (2 atoms): 217 s on 16 vCPUs (AMD EPYC).", "all-electron runs of a free atom in PySCF, from each high-spin filling of its s and d orbitals: r²SCAN, LDA, PBE0, ωB97M-V, Hartree–Fock, MP2 and CCSD(T) (1 atoms): 219 s on 16 vCPUs (AMD EPYC).", "all-electron r²SCAN single points without spin in PySCF, of the pair and its atoms (2 atoms): 43 s on 16 vCPUs (Intel Xeon)."]}